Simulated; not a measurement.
{"formula": "Ba2Pt4InSn3", "space_group": "P-4m2", "property": "Bader charges", "method": {"name": "r²SCAN, with Bader's analysis of the density", "program": "our DFT code", "known_error": "In our tests on over 100 crystals, our DFT code's and VASP's mean charges of an element differed by 0.01 e in the median, and by about 0.3 e at most, in perchlorates, where our DFT code's match a calculation with all the electrons."}, "notes": ["Sites are numbered by element in the order of the structure's list, and are given only where an element's atoms differ by 0.05 e or more.", "A Bader charge is not an oxidation state: in a salt it's usually smaller, and in an alloy it also counts how the atoms share the space.", "Our own script averages the atoms' charges, and gives any maximum of the density on a bond between two like atoms of a non-metal or metalloid to those atoms.", "Electrons between the atoms, as in an electride, count as an atom's unless the density has a maximum there.", "The values leave out spin–orbit coupling."], "values": {"mean_charges_e": {"Ba": 1.32, "Pt": -1.19, "In": 0.55, "Sn": 0.52}, "charges_of_unlike_sites_e": {"Pt1": -1.02, "Pt2": -1.03, "Pt3": -1.35, "Sn1": 0.42, "Sn2": 0.57}, "mean_basin_volumes_Å3": {"Ba": 25.4, "Pt": 27.1, "In": 20.1, "Sn": 21.2}}, "structure": {"cell": {"a": 4.767, "c": 10.688}, "sites": [["Ba", "2g", 0, 0.5, 0.2451], ["Pt", "1a", 0, 0, 0], ["Pt", "1b", 0.5, 0.5, 0], ["Pt", "2g", 0, 0.5, 0.6277], ["In", "1c", 0.5, 0.5, 0.5], ["Sn", "1d", 0, 0, 0.5], ["Sn", "2g", 0, 0.5, 0.8802]], "relaxed_in": "r²SCAN", "starting_structure": "a calculated one from the Alexandria database"}, "ground_state": {"method": "r²SCAN", "program": "our DFT code", "energy_above_hull_meV_per_atom": 8, "magnetic_order": "none"}, "run_times": {"this_property": ["Our DFT code, r²SCAN single point with Bader charges (10 atoms, 384 k-points): 53 s on 4 vCPUs (AMD EPYC)."]}}